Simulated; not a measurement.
{"formula": "MnRh3Pt12", "space_group": "P4/mmm", "property": "magnetic ground state among collinear orders", "method": {"name": "r²SCAN", "program": "dft", "known_error": "On metals of V to Ni other than oxides and halides in our tests, it told rightly whether a magnet has a net moment or is an antiferromagnet in 82 of 96, made strong magnets' net moments 14% too large on average, and gave moments to 13 of 22 that have no magnetic order. Its competing phases and elements may have used any of our builds. Put on one zero, their energies agreed within 0.13 meV per atom in nine of ten, but about one magnetic run in fifty ended in another state."}, "notes": ["The moments are spins alone, and a site's is that within a sphere whose radius is about 0.4 of its atom's shortest bond.", "A label such as Rh1 counts that element's sites, in the structure's order.", "The values with spin–orbit coupling rest on a further run, with no atom moved and the spins started along c. All the others leave it out.", "The polarisation is averaged over about 0.1 eV.", "Moments that are too large can reverse the polarisation's sign, as they do in iron.", "In our tests r²SCAN made most magnetic metals' net moments too large, a few by over half. A weak moment can be several times too large, and even a large one may not be real.", "The magnetic orders were compared without spin–orbit coupling, which is strong on Rh, and can change which is lowest."], "caution": "Some of these results are doubtful; see the notes after them.", "structure": {"cell": {"a": 3.908, "c": 15.666}, "sites": [["Mn", "1a", 0, 0, 0], ["Rh", "1b", 0, 0, 0.5], ["Rh", "2g", 0, 0, 0.2518], ["Pt", "1c", 0.5, 0.5, 0], ["Pt", "1d", 0.5, 0.5, 0.5], ["Pt", "2h", 0.5, 0.5, 0.2491], ["Pt", "4i", 0, 0.5, 0.1242], ["Pt", "4i", 0, 0.5, 0.3751]], "relaxed_in": "r²SCAN", "starting_structure": "a calculated one from the Alexandria database"}, "values": {"magnetic_order": "ferrimagnetic", "kind_of_order_is_decided_in_this_method": true, "net_moment_μB_per_formula_unit": 0.28, "magnetisation_T": 0.014, "site_moments_μB": {"Mn": 4.11, "Rh1": -0.23, "Rh2": -0.85, "Pt1": 0.12, "Pt2": -0.37, "Pt3": -0.18, "Pt4": -0.05, "Pt5": -0.31}, "spin_polarisation_at_fermi_level_percent": 3, "with_spin_orbit": {"sizes_of_spin_moments_μB": {"Mn": 4.07, "Rh": {"from": 0.11, "to": 0.55}, "Pt": {"from": 0.02, "to": 0.19}}, "net_spin_moment_μB_per_formula_unit": 2.15}, "without_it_on_the_same_k_points": {"sizes_of_spin_moments_μB": {"Mn": 4.1, "Rh": {"from": 0.05, "to": 0.75}, "Pt": {"from": 0.01, "to": 0.3}}, "net_spin_moment_μB_per_formula_unit": 1.34}, "list_of_orders": [{"order": "parallel spins on Mn with Rh2 opposed", "energy_meV_per_magnetic_atom": -44}, {"order": "spins opposed in all of the Mn–Mn pairs at 3.91 Å and none at 15.70 Å", "energy_meV_per_magnetic_atom": -2.6}, {"order": "parallel spins", "energy_meV_per_magnetic_atom": 0}, {"order": "spins opposed in all of the Mn–Mn pairs at 3.91 Å and all at 15.70 Å", "energy_meV_per_magnetic_atom": 17.5}]}, "ground_state": {"method": "r²SCAN", "program": "dft", "energy_above_hull_meV_per_atom": 15}, "notes_on_the_results": {"notes": ["By their coarse meshes of k-points, the list's energies can be several meV off.", "This is the lowest state found from eight collinear starts. The list's distances and energies, per Mn, are from rougher runs with fewer k-points, on the structure relaxed from parallel spins. With the two compared states relaxed and with the full k-points, the best other state whose large spins aren't parallel lies 55 meV per Mn higher. The list leaves out further states, from +32 up."]}}